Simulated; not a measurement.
{"formula": "Lu2MnO2Se2", "space_group": "P-4m2", "property": "band gap", "method": {"name": "HSE06, without phonons or spin–orbit coupling", "program": "dft", "known_error": "In our tests on eight chalcogenides of divalent manganese, HSE06 missed the measured gap by 0.3 eV on average, and was about 1 eV too narrow in the one oxide."}, "notes": ["Whether the gap is direct is judged in the zone of the magnetic cell, which is twice as large as the crystal's primitive cell and folds its bands.", "Excitations within a partly filled d shell can absorb light far below this gap.", "The remaining notes are on the crystal's structure and ground state.", "r²SCAN can choose the wrong magnetic order, or give one to a crystal that really has none."], "values": {"band_gap_eV": 2.79, "gap_type": "indirect", "least_direct_gap_eV": 3.19}, "structure": {"cell": {"a": 3.784, "c": 8.905}, "sites": [["Lu", "2g", 0, 0.5, 0.3773], ["Mn", "1a", 0, 0, 0], ["O", "1c", 0.5, 0.5, 0.5], ["O", "1d", 0, 0, 0.5], ["Se", "2g", 0, 0.5, 0.8141]], "relaxed_in": "r²SCAN", "starting_structure": "a guess, made by putting other elements into another crystal's structure, and relaxing or resizing it with learned potentials"}, "ground_state": {"method": "r²SCAN", "program": "dft", "energy_above_hull_meV_per_atom": 41, "band_gap_eV": 2.16, "magnetic_order": "antiferromagnetic"}, "run_times": {"this_property": ["HSE06 single point with band energies (14 atoms, 32 k-points, bands at 2 k-points, spin-polarised): 75 s on 16 vCPUs (Intel Xeon)."]}}